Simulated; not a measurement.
{"formula": "Rh12Si5", "space_group": "I4/m", "property": "optical response and colour of a metal", "method": {"name": "r²SCAN", "program": "dft", "known_error": "In our tests on 21 metals, its reflectance near 633 nm missed the measured one by 4 percentage points in the median, but by 19 to 28 in copper, TiN and AuAl₂, and in an earlier test by 38 in VN."}, "notes": ["The spectrum is that of independent particles, without local fields or spin–orbit coupling. The free electrons' damping isn't calculated, but taken as 0.1 eV. The transitions between bands are smeared by 0.1 eV, and their lifetimes, which would smooth peaks and dips, are left out.", "A reflectance is a flat surface's at normal incidence, and the colour is that of its mirror reflection in daylight. They and ε are means over polarisations. The film is free-standing and has that mean ε, and the sunlight is AM1.5G. The sphere is far smaller than the wavelength, and a value for a range is a mean over photon energy.", "The lowest plasmon is taken as the first energy at which ε₁ rises through zero with an ε₂ under 2, or under 5 if that zero is sharp. The strongest peak of energy loss can lie far higher. Over 8 eV ε₁ often grazes zero, so the plasmon can be many eV wide, and another zero could have counted. Its energy hasn't been tested against measurement."], "structure": {"cell": {"a": 9.185, "c": 5.457}, "sites": [["Rh", "8h", 0.0655, 0.3655, 0], ["Rh", "16i", 0.1141, 0.8178, 0.2504], ["Si", "2a", 0, 0, 0], ["Si", "8h", 0.1928, 0.5942, 0]], "relaxed_in": "r²SCAN", "starting_structure": "a calculated one from the Open Quantum Materials Database"}, "values": {"unscreened_plasma_energy_of_free_electrons_eV": 2.88, "least_unscreened_plasma_energy_over_polarisations_eV": 2.22, "polarisation_of_plasmon_and_onset": "along c", "lowest_plasmon_eV": 18.81, "interband_onset_eV": null, "reflectance_percent": {"450 nm": 52, "550 nm": 58, "633 nm": 62, "650 nm": 63}, "permittivity_at_633_nm": {"ε1": -7.2, "ε2": 23}, "interband_ε2": {"0.5 eV": 101, "0.75 eV": 69, "1 eV": 51, "1.25 eV": 40, "1.5 eV": 35, "2 eV": 23, "3 eV": 14, "5 eV": 7.4}, "plasmonic_quality_−ε1/ε2_at_633_nm": 0.3, "colour_CIELAB": {"L*": 81, "a*": 0, "b*": 6, "C*": 6}, "sunlight_absorbed_by_an_opaque_piece_percent": 36, "daylight_through_a_10_nm_film_percent": 22, "width_of_hyperbolic_range_eV": 0.0, "absorption_of_a_small_sphere_in_water_um2_per_um3": {"400 to 700 nm": 15, "700 to 1350 nm": 3.8}, "mean_interband_ε2_from_800_to_2500_nm": 55}, "ground_state": {"method": "r²SCAN", "program": "dft", "energy_above_hull_meV_per_atom": 59, "magnetic_order": "none"}, "notes_on_the_results": {"notes": ["The free electrons' plasma energy is 2.88 eV (2.2 across c and 3.9 along c). The plasmon is given for light polarised along c, where the crystal conducts best. That polarisation's ε₁ first rises through zero at 2.75 eV, but with an ε₂ of 14 that is too damped to count as a plasmon. The lowest zero that is sharp, or has little loss, is the plasmon at 18.81 eV.", "For light polarised along c, the ε₂ of the transitions between bands is already over 1 at 0.3 eV, the lowest energy that is looked at, so no onset is given. A clear window, in which it stays under 1 just above the plasmon, is looked for only where the plasmon lies under 5 eV.", "At 633 nm, depending on the polarisation, it reflects 65% across c and 57% along c, a contrast of 8 points.", "The absorption of a small sphere of it in water has no strong, clear peak between 0.5 and 5 eV, but rises to 65 μm² per μm³ by 5 eV. The sphere's plasmon needs ε₁ near −3.5 and a small ε₂.", "From 6.37 eV to 7.43 eV, ε₁ is negative for one polarisation and positive for another, and that is the widest of several such stretches. But to count as hyperbolic it has to be larger in size than ε₂ in both, and no such range is 0.05 eV wide. Within that stretch it comes nearest at 7.28 eV, where ε is 0.35 + 4.8i across c and −0.30 + 3.8i along c."]}, "run_times": {"this_property": ["r²SCAN single point with independent-particle optics (17 atoms, 256 k-points, 128-point k-mesh for the optics, 246 bands, k·p interpolation between the k-points): 2.3 min on 4 vCPUs (Intel Xeon)."]}}